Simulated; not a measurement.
{"formula": "Mg2In6Bi", "space_group": "C2/m", "property": "relaxed structure and formation energy", "method": {"name": "r²SCAN", "program": "dft", "known_error": "On alloys and other crystals with few anions or none in our tests, it missed measured formation enthalpies by 0.05 eV per atom and volumes by 1.5% on average. Its competing phases and elements may have used any of our builds. Put on one zero, their energies agreed within 0.13 meV per atom in nine of ten, but about one magnetic run in fifty ended in another state."}, "notes": ["A learned potential took the relaxation's first steps, and DFT finished it. No distortion of lower symmetry was looked for, except any that an order of spins or orbitals brings, so the crystal may be unstable against one.", "The hull is built from a list of measured and predicted phases of these elements, in the same method. Most of those were relaxed by a learned potential and then loosely by DFT, which in a few left the potential's cell as it was.", "Without spin–orbit coupling, which lowers free atoms of Tl, Pb, Bi and Po, the cohesive energy is too high.", "The states at the Fermi level are averaged over about 0.1 eV.", "A label such as In1 counts that element's sites, in the structure's order.", "The formation energy is relative to hcp Mg, tetragonal In and rhombohedral Bi.", "Our list of phases has no other structure of this formula, so none was compared."], "structure": {"cell": {"a": 13.754, "b": 3.365, "c": 10.327, "beta": 105.38}, "sites": [["Mg", "4i", 0.3392, 0, 0.7711], ["In", "4i", 0.004, 0, 0.3418], ["In", "4i", 0.3237, 0, 0.1179], ["In", "4i", 0.3279, 0, 0.4345], ["Bi", "2a", 0, 0, 0]], "relaxed_in": "r²SCAN", "before_relaxation": {"source": "a calculated one from the Alexandria database", "space_group": "C2/m", "cell": {"a": 13.847, "b": 3.36, "c": 10.585, "beta": 105.45}, "sites": [["Mg", "4i", 0.3383, 0, 0.7756], ["In", "4i", 0.0068, 0, 0.3382], ["In", "4i", 0.3243, 0, 0.1167], ["In", "4i", 0.3275, 0, 0.4309], ["Bi", "2a", 0, 0, 0]]}}, "values": {"formation_energy_eV_per_atom": -0.026, "energy_above_hull_meV_per_atom": 93, "cohesive_energy_eV_per_atom": 2.26, "band_gap_eV": 0.0, "states_at_fermi_level_per_eV_per_atom": 0.43, "unenhanced_sommerfeld_coefficient_mJ_per_K2_per_mol_of_atoms": 1.01, "density_g_per_cm3": 6.82, "volume_Å3_per_atom": 25.6, "magnetic_order": "none", "formation_energy_with_spin_orbit_eV_per_atom": -0.026, "band_gap_with_spin_orbit_eV": 0.0, "states_at_fermi_level_with_spin_orbit_per_eV_per_atom": 0.44, "dimensions_of_bonding": 3, "is_polar": false, "nearest_neighbours_Å": {"Mg–In": 3.17, "In–In": 3.2, "Mg–Bi": 3.25}, "neighbours": {"Mg": "8 In at 3.17 to 3.64 Å, 2 Bi at 3.25 Å and 2 Mg at 3.36 Å [cuboctahedron]", "In1": "2 Mg at 3.19 Å, 9 In at 3.27 to 3.36 Å and 1 Bi at 3.52 Å [cuboctahedron]", "In2": "7 In (2 at 3.20, 1 at 3.25 and 4 at 3.36 Å), 3 Mg (2 at 3.24 and 1 at 3.64 Å) and 2 Bi at 3.43 Å [cuboctahedron]", "In3": "3 Mg (2 at 3.17 and 1 at 3.44 Å) and 9 In at 3.25 to 3.36 Å [cuboctahedron]", "Bi": "4 Mg at 3.25 Å, 2 Bi at 3.36 Å and 6 In (4 at 3.43 and 2 at 3.52 Å) [cuboctahedron]"}, "lowest_mixture_of_other_formulas": [{"formula": "In", "space_group": "Cmce", "share_of_atoms": 0.528, "formation_energy_eV_per_atom": -0.019, "lies_below_the_elements_reference": true, "structure_is_by_analogy": true}, {"formula": "Mg3Bi2", "space_group": "Ia-3", "share_of_atoms": 0.278, "formation_energy_eV_per_atom": -0.324, "structure_is_from": "the Materials Project"}, {"formula": "Mg2In5", "space_group": "P4/mbm", "share_of_atoms": 0.194, "formation_energy_eV_per_atom": -0.096, "structure_is_by_analogy": true}], "energy_above_that_mixture_meV_per_atom": 93}, "notes_on_the_results": {"notes": ["The values with spin–orbit coupling rest on a further run, with no atom moved. All the others leave it out. The coupling's change in the states at the Fermi level is only rough, above all near a band's edge, since its tetrahedra aren't corrected for the bands' curvature.", "No moments survive from a start with parallel spins."]}, "run_times": {"relaxation_and_ground_state": ["The learned potential PET-MAD, first guess at the structure, which DFT may not use (9 atoms): 10 s on 4 vCPUs (AMD EPYC).", "r²SCAN single point, 2 runs (9 atoms): 9 s (144 k-points, light settings) and 12 s (60 k-points, spin-polarised) on 4 vCPUs (AMD EPYC).", "r²SCAN single point, 2 runs (9 atoms): 8 s (144 k-points, spin-polarised, light settings) and 11 s (400 k-points) on 16 vCPUs (AMD EPYC).", "r²SCAN relaxation, 2 runs (9 atoms): 22 s (192 k-points, 11 steps) and 31 s (400 k-points, 10 steps) on 16 vCPUs (AMD EPYC).", "r²SCAN single point with band energies (9 atoms, 225 k-points, bands at 277 k-points): 17 s on 16 vCPUs (AMD EPYC).", "r²SCAN single point with density of states (9 atoms, 96 k-points, 768-point k-mesh for the density of states): 12 s on 16 vCPUs (AMD EPYC).", "r²SCAN+SOC single point with density of states (9 atoms, 96 k-points, 768-point k-mesh for the density of states): 40 s on 16 vCPUs (AMD EPYC).", "Together these used 40 vCPU-minutes."]}}